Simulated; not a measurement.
{"formula": "Y2MgPd", "space_group": "P4/mmm", "property": "plasma frequency and Fermi velocity", "method": {"name": "r²SCAN", "program": "The DFT code and BoltzTraP2 26.3.1", "known_error": "In our tests on 28 metals, its plasma frequencies missed the measured ones by 13% in the median and were mostly too high, most of all in the magnets Fe and FeSn, at 1.7 and 2.6 times the measured."}, "notes": ["BoltzTraP2 interpolated the bands from 195 irreducible k-points. The sums over the Fermi surface are at 300 K, without spin–orbit coupling. The plasma frequency is Drude's, unscreened. All electrons are taken to have one mean free path λ, which isn't calculated. Correlations that make electrons heavier are left out."], "values": {"plasma_frequency_eV": 3.89, "rms_fermi_velocity_1e5_m_per_s": 4.96, "resistivity_times_mean_free_path_1e-16_ohm_m2": 16.7, "lowest_plasma_frequency_eV": 3.24, "highest_plasma_frequency_eV": 4.17, "resistivity_times_mean_free_path_along_best_axis_1e-16_ohm_m2": 14.9, "resistivity_times_mean_free_path_along_worst_axis_1e-16_ohm_m2": 22.0}, "structure": {"cell": {"a": 3.596, "c": 7.563}, "sites": [["Y", "2g", 0, 0, 0.2801], ["Mg", "1c", 0.5, 0.5, 0], ["Pd", "1d", 0.5, 0.5, 0.5]], "relaxed_in": "r²SCAN", "starting_structure": "a calculated one from the Alexandria database"}, "ground_state": {"method": "r²SCAN", "program": "dft", "energy_above_hull_meV_per_atom": 39, "magnetic_order": "none"}, "notes_on_the_results": {"notes": ["The plasma frequency is 4.17 eV in the ab plane and 3.24 along c, with a root mean square of 3.89. On their own k-mesh, these sums have 0.58 states per eV and atom at the Fermi level.", "The resistivity times λ is 14.9 × 10⁻¹⁶ Ω m² in the ab plane and 22.0 along c, with a harmonic mean of 16.7."]}, "run_times": {"this_property": ["r²SCAN single point with band energies, 3 runs (4 atoms, 432 k-points): from 9 s (bands at 84 k-points) to 16 s (bands at 320 k-points) on 4 vCPUs (AMD EPYC), summing to 36 s.", "BoltzTraP2, band interpolation and Boltzmann transport, 2 runs (4 atoms, 4 bands): 6 s (84 irreducible k-points) and 6 s (195 irreducible k-points) on 4 vCPUs (AMD EPYC).", "Together these used 3.2 vCPU-minutes."]}}